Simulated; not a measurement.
{"material": "amorphous SiO₂/largely crystalline HfO₂ with an oxide layer of 75% Ta and 25% Mo", "family": "dipole layers between amorphous silica and largely crystalline hafnia", "design": {"dopant": "Mo", "codopant": "Ta", "share": 75}, "added_cations_1e14_per_cm2": {"Mo": 1.81, "Ta": 5.44}, "method": "Learned potentials made this structure. NEP89 quenched the two films, and PET-MAD relaxed them, and then, with every mass set to 25 u, melted the middle of the stack at 5000 K, held it at 3200 K for 4.5 ps, cooled it to 1400 K in 9 ps and then to 100 K, and relaxed it. r²SCAN at 500 eV (PAW, Γ point, dipole correction) then relaxed it for up to 12 steps, towards 0.12 eV/Å. Atoms tagged 0 stayed where the potentials put them, and those tagged 2 moved as one body. The undoped stacks' and crystalline oxides' values were calculated beforehand in the DFT code, with the same PAW files. A threshold shift is the vacuum step of a blank, which is the same stack with a layer of HfO₂, less this stack's.", "check_against_measurements": "This method missed its check: for six elements, differences between mean shifts were 0.32 V off, where 0.25 was allowed and predicting no change gives 0.44. That supports a large change's direction, and not its size. The other quantities are unchecked. No measured shift was compared for Mo.", "limits": "There is no silicon channel, gate metal or fixed charge, and the layer was put at the interface by hand. The potentials have no explicit long-range electrostatics. PET-MAD's energies favour large dipoles more than r²SCAN's do, so it probably exaggerates differences between layers. The slab's free faces can set its gap. The melt's height is fixed by an assumed volume for each oxide, which the added thickness mostly repeats.", "note": "This is one small glass. Its step scatters from glass to glass by 0.6 to 1.2 V, depending on the layer, so only the mean of many is a prediction. A state's shares are as the DFT code divides it among the atoms, and another division would give other shares.", "zero_of_the_shifts": "The blank only adds HfO₂ to HfO₂, which should shift nothing, yet its vacuum step lies 0.26 ± 0.05 V from that of the stack with no layer, for an unknown cause. So the zero of these shifts is unsure by about that much, and those from the blank were mostly more negative than the measured ones.", "threshold_shift_of_all_cells_V": {"mean": -0.332, "standard_error": 0.071, "cells": 123, "mean_from_the_stack_with_no_layer": -0.061}, "r2SCAN": {"vacuum_step_hafnia_less_silica_eV": -2.371, "slab_gap_eV": 1.044, "highest_filled_state_shares": {"O": 0.92, "Si": 0.08, "Hf": 0.0, "Ta": 0.0, "Mo": 0.0}, "lowest_empty_state_shares": {"O": 0.35, "Si": 0.0, "Hf": 0.02, "Ta": 0.05, "Mo": 0.58}, "threshold_shift_V": 0.696, "largest_force_left_eV_per_angstrom": 0.103, "dopants": {"Mo": {"effective_coordination_number": 4.13, "oxygen_bond_angstrom": 1.789, "share_of_its_oxygens_on_Si": 0.11, "share_of_its_oxygens_on_Hf": 0.56}, "Ta": {"effective_coordination_number": 5.04, "oxygen_bond_angstrom": 1.936, "share_of_its_oxygens_on_Si": 0.32, "share_of_its_oxygens_on_Hf": 0.57}}, "Si_O_Si_bridges": 42, "oxygens_on_one_Si": 11, "O_O_bonds": 0}, "structure_from_the_learned_potentials": {"cell_angstrom": [10.5, 10.5, 30.0], "elements": "O O O Si O O O Si Si Si O O O O Si O O O O O O O O O O Si Si O O O Si Si O Si O O Si O O O Si Si Si O Si O O Si O O O O O O O O Si O Si O O Si Si O Si O Si Si O Si O O O Hf O O Hf O O Hf O O O Hf O O Hf Hf Hf O O Hf Hf O O O Hf Hf O O O O O O O Hf O Hf Hf Hf O O O O O O O Hf O O Hf O O Hf O Hf O O O Hf Hf O Hf O O O O O O O O Hf Hf O O O O O O O O Ta O O O O O Ta O O O Mo O Ta O O Mo Ta Ta O Ta O O", "tags": "10011101101011011000001010011010111000100000101001110010001011000011011122122111111212222111221121222212211112121222111122112111111121211222212111111111111111111111111111111", "positions_angstrom": [[8.75, 10.419, 12.81], [8.244, 7.063, 5.129], [1.873, 1.411, 6.948], [3.341, 3.699, 13.081], [2.502, 5.002, 12.564], [2.154, 6.384, 10.196], [1.326, 9.439, 7.217], [6.26, 6.929, 8.291], [9.968, 2.7, 9.645], [7.905, 9.722, 8.424], [6.944, 2.345, 12.286], [9.821, 8.393, 6.407], [0.402, 9.112, 17.206], [2.738, 2.386, 12.387], [4.308, 3.884, 6.337], [1.499, 0.366, 11.525], [5.747, 3.251, 10.13], [9.495, 9.501, 8.754], [7.973, 9.884, 5.214], [5.726, 4.216, 5.614], [7.394, 2.097, 5.481], [3.8, 10.243, 7.442], [8.947, 6.666, 12.976], [7.485, 3.846, 7.53], [5.607, 6.584, 6.967], [7.238, 3.66, 5.918], [0.405, 1.994, 6.697], [9.072, 1.871, 10.726], [7.368, 6.026, 9.066], [1.698, 5.361, 7.684], [4.229, 8.037, 12.367], [2.68, 9.256, 8.065], [3.468, 4.246, 10.304], [1.732, 9.356, 11.138], [9.305, 4.19, 9.448], [7.784, 0.582, 7.544], [1.443, 4.853, 6.154], [3.001, 4.612, 5.643], [7.035, 4.99, 11.729], [8.394, 4.509, 5.139], [8.338, 4.94, 8.388], [3.43, 1.327, 7.338], [1.965, 6.646, 8.623], [0.536, 7.417, 8.68], [6.47, 8.747, 10.655], [4.382, 4.26, 7.941], [0.922, 2.738, 10.421], [0.031, 8.687, 7.81], [7.431, 8.528, 7.386], [2.351, 9.453, 9.65], [5.301, 9.066, 11.723], [2.743, 8.664, 12.212], [0.649, 3.451, 6.061], [0.347, 5.81, 5.35], [6.972, 9.963, 9.691], [4.195, 2.248, 6.25], [9.213, 5.822, 5.665], [9.158, 5.789, 7.292], [6.155, 3.611, 11.673], [9.852, 1.128, 5.817], [4.291, 6.598, 11.626], [1.309, 1.925, 11.798], [8.248, 0.815, 5.99], [3.086, 7.684, 8.004], [8.273, 8.459, 5.97], [10.147, 2.132, 8.093], [3.123, 5.561, 11.167], [4.363, 3.368, 9.286], [3.798, 1.894, 8.81], [8.17, 5.226, 12.895], [0.265, 8.623, 11.329], [7.798, 8.286, 11.41], [9.167, 1.004, 22.595], [5.243, 9.84, 23.296], [4.978, 6.062, 20.751], [3.969, 2.698, 24.494], [5.442, 6.161, 22.983], [4.706, 2.264, 16.972], [9.552, 7.952, 22.12], [3.704, 4.396, 20.476], [5.01, 4.274, 18.815], [9.902, 5.832, 21.032], [4.989, 9.608, 21.074], [2.863, 7.724, 24.24], [7.58, 5.519, 19.746], [1.075, 4.374, 22.8], [5.336, 2.628, 22.953], [7.796, 0.961, 24.132], [0.405, 6.37, 22.783], [7.416, 7.849, 18.499], [4.937, 2.481, 20.754], [8.669, 0.824, 20.113], [2.622, 4.377, 24.103], [3.424, 9.678, 24.688], [8.942, 3.798, 22.363], [7.24, 6.981, 21.93], [0.004, 2.572, 23.06], [6.123, 9.476, 19.384], [6.042, 8.109, 23.785], [6.891, 5.948, 24.481], [3.829, 4.281, 22.458], [6.357, 4.346, 22.576], [2.414, 9.523, 20.76], [8.757, 9.482, 24.094], [1.168, 8.319, 23.33], [0.888, 2.319, 18.954], [7.128, 5.222, 17.044], [8.592, 1.017, 16.6], [8.964, 4.129, 20.365], [8.018, 7.583, 23.655], [4.902, 7.86, 19.003], [9.165, 2.631, 24.613], [9.538, 6.826, 16.168], [1.492, 2.707, 24.666], [1.593, 6.132, 24.544], [1.147, 0.715, 23.125], [2.057, 7.879, 18.984], [8.556, 7.287, 20.372], [4.814, 0.577, 18.981], [10.219, 4.053, 18.636], [10.254, 9.811, 22.532], [3.896, 7.751, 22.582], [5.29, 9.298, 16.416], [5.922, 2.319, 18.718], [6.18, 0.018, 24.871], [5.983, 6.057, 18.551], [0.023, 10.368, 20.669], [9.75, 1.161, 18.391], [1.85, 2.947, 17.281], [3.496, 7.665, 20.485], [3.535, 0.784, 20.478], [9.683, 8.751, 19.218], [7.929, 4.274, 23.979], [10.362, 0.866, 15.791], [6.46, 0.9, 22.567], [2.42, 5.949, 20.78], [7.608, 2.592, 20.021], [6.69, 2.713, 24.462], [9.321, 6.007, 23.991], [3.846, 0.902, 22.618], [4.048, 5.989, 24.502], [1.048, 9.878, 15.428], [2.722, 1.097, 24.264], [2.462, 2.663, 20.208], [1.992, 0.536, 18.75], [7.723, 9.538, 20.658], [0.024, 8.85, 14.085], [2.65, 8.451, 15.896], [7.282, 0.496, 18.539], [8.155, 2.172, 14.85], [9.75, 6.524, 18.57], [1.075, 9.4, 19.194], [2.642, 0.681, 15.383], [7.301, 5.018, 14.307], [4.877, 3.851, 12.651], [4.614, 7.834, 13.946], [8.272, 9.538, 16.388], [7.811, 3.991, 15.795], [5.738, 7.808, 9.532], [4.804, 6.577, 16.714], [0.196, 1.973, 12.954], [4.357, 8.019, 15.788], [9.666, 4.206, 16.011], [9.36, 8.58, 12.572], [1.513, 5.706, 17.02], [10.25, 2.469, 20.704], [10.384, 5.434, 17.261], [3.115, 2.326, 16.089], [8.776, 1.915, 12.688], [7.362, 2.652, 17.193], [9.108, 8.206, 17.378], [9.089, 3.902, 12.834], [3.248, 3.583, 14.696]]}, "structure_after_r2SCAN": {"cell_angstrom": [10.5, 10.5, 30.0], "elements": "O O O Si O O O Si Si Si O O O O Si O O O O O O O O O O Si Si O O O Si Si O Si O O Si O O O Si Si Si O Si O O Si O O O O O O O O Si O Si O O Si Si O Si O Si Si O Si O O O Hf O O Hf O O Hf O O O Hf O O Hf Hf Hf O O Hf Hf O O O Hf Hf O O O O O O O Hf O Hf Hf Hf O O O O O O O Hf O O Hf O O Hf O Hf O O O Hf Hf O Hf O O O O O O O O Hf Hf O O O O O O O O Ta O O O O O Ta O O O Mo O Ta O O Mo Ta Ta O Ta O O", "tags": "10011101101011011000001010011010111000100000101001110010001011000011011122122111111212222111221121222212211112121222111122112111111121211222212111111111111111111111111111111", "positions_angstrom": [[8.715, 10.234, 12.664], [8.244, 7.063, 5.129], [1.873, 1.411, 6.948], [3.335, 3.645, 13.043], [2.543, 4.99, 12.563], [2.157, 6.363, 10.195], [1.326, 9.439, 7.217], [6.268, 6.951, 8.213], [9.942, 2.678, 9.626], [7.905, 9.722, 8.424], [6.9, 2.213, 12.2], [9.821, 8.393, 6.407], [0.233, 8.729, 16.981], [2.681, 2.355, 12.36], [4.308, 3.884, 6.337], [1.49, 0.289, 11.551], [5.742, 3.19, 10.076], [9.495, 9.501, 8.754], [7.973, 9.884, 5.214], [5.726, 4.216, 5.614], [7.394, 2.097, 5.481], [3.8, 10.243, 7.442], [8.951, 6.503, 12.838], [7.485, 3.846, 7.53], [5.607, 6.595, 6.899], [7.238, 3.66, 5.918], [0.405, 1.994, 6.697], [9.034, 1.777, 10.638], [7.351, 6.042, 9.026], [1.698, 5.361, 7.684], [4.242, 7.998, 12.323], [2.68, 9.256, 8.065], [3.467, 4.215, 10.303], [1.736, 9.298, 11.112], [9.288, 4.176, 9.459], [7.784, 0.582, 7.544], [1.443, 4.853, 6.154], [3.001, 4.612, 5.643], [7.034, 4.869, 11.642], [8.394, 4.509, 5.139], [8.338, 4.94, 8.388], [3.43, 1.327, 7.338], [1.965, 6.646, 8.623], [0.536, 7.417, 8.68], [6.441, 8.7, 10.586], [4.382, 4.26, 7.941], [0.878, 2.683, 10.431], [0.031, 8.687, 7.81], [7.431, 8.528, 7.386], [2.382, 9.46, 9.65], [5.31, 9.032, 11.691], [2.743, 8.59, 12.183], [0.649, 3.451, 6.061], [0.347, 5.81, 5.35], [6.978, 9.954, 9.699], [4.195, 2.248, 6.25], [9.213, 5.822, 5.665], [9.158, 5.789, 7.292], [6.14, 3.506, 11.617], [9.852, 1.128, 5.817], [4.332, 6.559, 11.585], [1.266, 1.85, 11.788], [8.248, 0.815, 5.99], [3.086, 7.684, 8.004], [8.273, 8.459, 5.97], [10.147, 2.132, 8.093], [3.137, 5.538, 11.149], [4.357, 3.355, 9.267], [3.798, 1.894, 8.81], [8.166, 5.075, 12.806], [0.287, 8.525, 11.215], [7.76, 8.118, 11.278], [8.955, 0.554, 22.33], [5.032, 9.39, 23.031], [4.767, 5.599, 20.496], [3.758, 2.248, 24.229], [5.231, 5.711, 22.718], [4.649, 1.852, 16.688], [9.339, 7.512, 21.853], [3.481, 3.952, 20.221], [4.796, 3.834, 18.557], [9.687, 5.392, 20.773], [4.763, 9.153, 20.761], [2.651, 7.273, 23.975], [7.396, 5.085, 19.484], [0.863, 3.924, 22.536], [5.125, 2.177, 22.688], [7.585, 0.511, 23.866], [0.193, 5.92, 22.518], [7.24, 7.407, 18.218], [4.741, 2.049, 20.502], [8.461, 0.374, 19.872], [2.411, 3.926, 23.838], [3.212, 9.228, 24.424], [8.73, 3.352, 22.105], [7.036, 6.529, 21.665], [-0.208, 2.122, 22.795], [5.9, 9.044, 19.027], [5.83, 7.659, 23.52], [6.68, 5.498, 24.216], [3.617, 3.831, 22.193], [6.145, 3.896, 22.311], [2.199, 9.094, 20.529], [8.545, 9.032, 23.829], [0.956, 7.868, 23.066], [0.714, 1.906, 18.717], [6.926, 4.8, 16.842], [8.419, 0.644, 16.404], [8.774, 3.689, 20.114], [7.806, 7.132, 23.39], [4.696, 7.386, 18.764], [8.954, 2.18, 24.348], [9.389, 6.418, 15.937], [1.28, 2.256, 24.4], [1.381, 5.682, 24.279], [0.935, 0.265, 22.86], [1.836, 7.446, 18.762], [8.346, 6.866, 20.106], [4.62, 0.181, 18.716], [10.072, 3.654, 18.417], [10.042, 9.361, 22.267], [3.684, 7.301, 22.317], [5.265, 8.938, 16.59], [5.759, 1.903, 18.481], [5.968, -0.432, 24.606], [5.782, 5.601, 18.332], [-0.18, 9.945, 20.425], [9.568, 0.759, 18.182], [1.81, 2.591, 17.159], [3.288, 7.234, 20.233], [3.344, 0.34, 20.218], [9.455, 8.38, 18.958], [7.717, 3.824, 23.714], [10.23, 0.56, 15.66], [6.248, 0.449, 22.302], [2.209, 5.511, 20.546], [7.422, 2.149, 19.798], [6.478, 2.263, 24.196], [9.11, 5.557, 23.726], [3.634, 0.451, 22.352], [3.836, 5.539, 24.237], [0.971, 9.627, 15.29], [2.51, 0.647, 23.999], [2.258, 2.204, 20.011], [1.8, 0.107, 18.505], [7.483, 9.092, 20.366], [-0.027, 8.639, 13.943], [2.602, 8.252, 15.85], [7.103, 0.093, 18.269], [8.011, 1.849, 14.661], [9.634, 6.155, 18.353], [0.867, 8.981, 18.958], [2.52, 0.465, 15.115], [7.285, 4.882, 14.203], [4.879, 3.748, 12.621], [4.631, 7.816, 13.908], [8.126, 9.158, 16.124], [7.679, 3.642, 15.572], [5.688, 7.824, 9.439], [4.653, 6.232, 16.439], [0.128, 1.841, 12.923], [4.297, 7.796, 15.735], [9.528, 3.823, 15.829], [9.342, 8.405, 12.405], [1.386, 5.308, 16.799], [10.071, 2.04, 20.473], [10.254, 5.057, 17.054], [3.034, 2.059, 15.888], [8.726, 1.728, 12.58], [7.261, 2.29, 17.008], [8.934, 7.816, 17.116], [9.054, 3.728, 12.769], [3.227, 3.467, 14.65]]}, "run_times": ["melt and quench of 2 cells with the learned potential PET-MAD, 64 runs (173 atoms): 2,261 to 5,002 s each on 4 vCPUs (AMD EPYC, Intel Xeon).", "r²SCAN relaxation, 128 runs (173 atoms): 143 to 1,154 s each on 16 vCPUs (AMD EPYC, Intel Xeon).", "HSE06 single point, 4 runs (173 atoms): 465 to 1,065 s each on 16 vCPUs (AMD EPYC, Intel Xeon)."]}